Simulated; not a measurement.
{"property": "adsorption energy", "adsorbate": "SiH3Me", "adsorbate_name": "methylsilane", "adsorbate_formula": "CH6Si", "surface": "α-cristobalite SiO₂(101) with 4.9 single silanols per nm²", "series": ["Adsorption of the methylsilanes on α-cristobalite SiO₂(101) with 4.9 single silanols per nm², changing the number of methyl groups", "Adsorption of SiH3Me on the metals, nitrides and oxides that meet in selective deposition, changing the surface"], "definition": "The energy of the slab with one adsorbate, less those of the relaxed clean slab and the free adsorbate, so that a negative one means binding. It has no zero-point, thermal or spin–orbit term.", "method": "Plane-wave PAW DFT, with a dipole correction and Gaussian smearing of 0.01 eV, extrapolated to none. r²SCAN+rVV10 relaxed the slabs at a cutoff of 570 eV with the Γ point. rev-vdW-DF2, RPBE-D3, HSE06-D3 and ωB97M-V are self-consistent single points on those structures, at 510 eV (570 for ωB97M-V). D3 is the dftd3 library's, with zero damping for RPBE and Becke–Johnson damping for HSE06. The free adsorbate is in a box, at Γ. The DFT code's cutoffs are the middle of a smooth edge, and its single points have its search for lower electronic states. The slab's runs have no spin, and that with the adsorbate was tested for a magnetic state.", "slab": "The slab was cut from the bulk crystal, with two sheets of tetrahedra. Its lowest layers are held at the bulk's places, and their cut bonds are capped with H. Its top was annealed with the learned potential PET-MAD-S 1.6, and r²SCAN+rVV10 then chose among several forms. Its cell has 64 O, 32 Si and 16 H, and one adsorbate on one side, which is 0.61 per nm².", "search": "The learned potential PET-MAD with D3 proposed poses from 80 starts and 48 further moves. DFT took a few steps in 10 trials, and went on to relax 4. The search was for the whole molecule, and didn't look for its reactions, whose products may lie much lower. Starts were put in contact, so a barrier may lie between the gas and a structure here.", "known_errors": "Against 14 measured energies of small molecules on hydroxylated silica, r²SCAN+rVV10 failed our check. It missed them by 0.51 eV on average (95% of their mean), mostly binding too strongly, and changes between like cases by 0.30 eV (326%). The other methods' errors in the energies were 83% in rev-vdW-DF2, 78% in RPBE-D3, 101% in HSE06-D3 and 93% in ωB97M-V. All but one of those cases set a powder against the best site of a small patch of glass, which has deep hollows and strained Si. They leave out additions across a Si–O bond, by a rule made after the first results. On quartz, the one crystal, r²SCAN+rVV10's error was 5%. None of those adsorbates had Si. In 76 adsorptions of molecules on silicon and, less often, its oxide and nitride, mostly weak ones, the mean differences from our values corrected to CCSD(T) were 8% (0.05 eV) for r²SCAN+rVV10, 10% for rev-vdW-DF2, 12% for ωB97M-V, 15% for RPBE-D3 and 17% for HSE06-D3. In 70 random cases, two searches that were at least as thorough as this one differed by over 0.05 eV in five (by up to 1.2 eV, or about 50%), and in a sixth only one of them found a minimum with the molecule whole. So a lower structure is missed in a few per cent or more. In 25 cases, 1.3 to 2 times the area moved the energy by 0.02 eV on average (1%), and 0.19 at most. In 27 cases on nine crystalline faces, a slab half as thick again moved it by 0.01 eV on average (1%) and 0.08 at most, but on rutile TiO₂(110) the thickness moved it by up to 0.3 eV (12%).", "adsorption_energy_eV": {"r²SCAN+rVV10": -0.32, "rev-vdW-DF2": -0.29, "RPBE-D3": -0.29, "HSE06-D3": -0.37, "ωB97M-V": -0.32}, "agreement": "The 5 functionals agree on the sign. They span 0.08 eV, or 25% of r²SCAN+rVV10's value.", "in_r²SCAN+rVV10": {"geometry": {"about": "A bond here is a distance within 0.4 Å of the sum of two covalent radii, or 0.3 Å with H.", "binding": "No atom of it is within bonding distance of the surface, and it has no ordinary hydrogen bond.", "pair_that_comes_nearest_to_a_bond_ang": {"adsorbate H to surface H": 1.8}, "height_of_its_lowest_C_over_the_outermost_O_ang": 1.32, "its_most_changed_bonds_free_and_adsorbed_ang": {"Si–H": [[1.485, 1.495], [1.485, 1.482], [1.485, 1.485]], "Si–C": [[1.867, 1.862]], "C–H": [[1.091, 1.092], [1.091, 1.091], [1.091, 1.091]]}, "largest_move_in_the_slab_but_for_H_ang": {"O": 0.13}, "shortest_distance_to_its_periodic_images_ang": 10.22}, "parts_of_the_energy_eV": {"straining_the_slab": 0.02, "straining_the_adsorbate": 0.01, "joining_the_two_in_those_shapes": -0.35}, "rVV10's_term_within_the_whole_eV": -0.16, "bader_charges_e": {"net_on_the_adsorbate's_atoms": 0.03}, "dipole_of_the_free_adsorbate_debye": 0.86, "shift_of_the_vacuum_level_on_adsorption_eV": -0.05, "structure": {"about": "In Å, from the slab's nearest atom, with z along the outward normal.", "cell_ang": [[12.857, 0.0, 0.0], [-2.052, 12.692, 0.0], [0.0, 0.0, 29.0]], "adsorbate": ["Si 2.14 -0.22 1.87", "H 2.91 -1.26 2.59", "H 1.19 -0.93 0.97", "H 1.31 0.53 2.85", "C 3.24 0.93 0.90", "H 3.90 0.39 0.22", "H 2.65 1.63 0.31", "H 3.87 1.52 1.58"], "nearest_atoms_of_the_slab": ["H 0.00 0.00 0.00", "H 0.78 -2.85 -0.35", "O 4.81 -0.90 -1.76", "O 1.07 2.31 -1.75", "O -0.58 0.66 -0.39", "O -0.11 -2.91 -0.71", "O 3.21 -2.60 -0.42", "O 3.59 2.46 -2.44", "Si 3.53 -1.89 -1.85", "O 2.21 -1.02 -2.19", "Si 2.13 3.08 -2.71", "O 5.38 3.51 -0.74", "O 5.97 1.46 -2.33", "Si 5.86 -0.11 -2.71", "Si -0.21 1.32 -1.83", "H 3.59 -3.47 -0.26", "Si 5.14 2.84 -2.21", "H 6.29 3.48 -0.42"]}}, "orbital_levels_from_the_vacuum_eV": {"about": "A thin slab's edges differ from a thick crystal's, and may be those of either face. An empty level within 1.2 eV of the vacuum is left out.", "r²SCAN+rVV10": {"clean_slab_over_the_whole_zone": {"highest_filled": -8.31, "lowest_empty": -1.59}, "free_adsorbate": {"highest_filled": -8.19}, "with_the_adsorbate_on_the_mesh": {"highest_filled": -8.22, "lowest_empty": -1.52, "shares_of_those_on_the_adsorbate": [0.03, 0.05]}}, "HSE06": {"clean_slab_over_the_whole_zone": {"highest_filled": -9.17, "lowest_empty": -1.4}, "free_adsorbate": {"highest_filled": -8.84}, "with_the_adsorbate_on_the_mesh": {"highest_filled": -8.95, "lowest_empty": -1.33, "shares_of_those_on_the_adsorbate": [0.93, 0.08]}}}, "runs_below": "They are those on the slab with its adsorbate, and any that ran out of memory. The references' had like inputs, and are left out with their warnings. The first steps were stopped after six on purpose, which the DFT code can call a failure.", "run_times": ["search for poses with the learned potential PET-MAD-S 1.6.0 and D3 (120 atoms): 1,436 s on 16 vCPUs (AMD EPYC).", "r²SCAN+rVV10 first steps from several poses in the DFT code, 3 runs (120 atoms): 155 to 387 s each on 8 vCPUs (AMD EPYC).", "r²SCAN+rVV10 relaxation, 4 runs (120 atoms): 69 to 224 s each on 8 vCPUs (AMD EPYC).", "r²SCAN+rVV10 single point, 2 runs (120 atoms): 221 to 403 s each on 8 vCPUs (Intel Xeon).", "rev-vdW-DF2 and RPBE single points (120 atoms): 52 s on 8 vCPUs (AMD EPYC).", "HSE06 single point (120 atoms): 12 s on one H200.", "ωB97M-V single point (120 atoms): 23 s on one H200."]}